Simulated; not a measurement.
{"formula": "Sc4Ag2ZnGa", "space_group": "R-3m", "property": "plasma frequency and Fermi velocity", "method": {"name": "r²SCAN", "program": "The DFT code and BoltzTraP2 26.3.1", "known_error": "In our tests on 28 metals, its plasma frequencies missed the measured ones by 13% in the median and were mostly too high, most of all in the magnets Fe and FeSn, at 1.7 and 2.6 times the measured."}, "notes": ["BoltzTraP2 interpolated the bands from 2480 irreducible k-points. The sums over the Fermi surface are at 300 K, without spin–orbit coupling. The plasma frequency is Drude's, unscreened. All electrons are taken to have one mean free path λ, which isn't calculated. Correlations that make electrons heavier are left out."], "values": {"plasma_frequency_eV": 3.94, "rms_fermi_velocity_1e5_m_per_s": 4.18, "resistivity_times_mean_free_path_1e-16_ohm_m2": 14.1, "lowest_plasma_frequency_eV": 3.93, "highest_plasma_frequency_eV": 3.96, "resistivity_times_mean_free_path_along_best_axis_1e-16_ohm_m2": 13.9, "resistivity_times_mean_free_path_along_worst_axis_1e-16_ohm_m2": 14.2}, "structure": {"cell": {"a": 4.781, "c": 23.471}, "sites": [["Sc", "6c", 0, 0, 0.125], ["Sc", "6c", 0, 0, 0.3751], ["Ag", "6c", 0, 0, 0.2523], ["Zn", "3a", 0, 0, 0], ["Ga", "3b", 0, 0, 0.5]], "relaxed_in": "r²SCAN", "starting_structure": "a calculated one from the Alexandria database"}, "ground_state": {"method": "r²SCAN", "program": "dft", "energy_above_hull_meV_per_atom": 18, "magnetic_order": "none"}, "notes_on_the_results": {"notes": ["The plasma frequency is 3.93 eV in the ab plane and 3.96 along c, with a root mean square of 3.94. On their own k-mesh, these sums have 0.66 states per eV and atom at the Fermi level.", "The resistivity times λ is 14.2 × 10⁻¹⁶ Ω m² in the ab plane and 13.9 along c, with a harmonic mean of 14.1."]}, "run_times": {"this_property": ["r²SCAN single point with band energies, 2 runs (8 atoms, 256 k-points): 13 s (bands at 58 k-points) and 19 s (bands at 144 k-points) on 4 vCPUs (AMD EPYC).", "r²SCAN single point with band energies, 8 runs (8 atoms, 256 k-points): from 8 s (bands at 320 k-points) to 25 s (bands at 1,240 k-points) on 16 vCPUs (AMD EPYC), summing to 2.0 min.", "BoltzTraP2, band interpolation and Boltzmann transport, 5 runs (8 atoms, 6 bands): from 4 s (58 irreducible k-points) to 45 s (2,480 irreducible k-points) on 4 vCPUs (AMD EPYC), summing to 69 s.", "Together these used 38 vCPU-minutes."]}}